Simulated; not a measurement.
{"formula": "Na2W2O7", "space_group": "Cmce", "property": "the electronic and static permittivities, Born charges and optical vibrations at Γ", "method": {"name": "the dielectric response, starting from the crystal as relaxed in B3LYP", "program": "our DFT code", "run_in": "B3LYP", "by_quantity": ["birefringence: B3LYP, of the electrons alone, at long wavelengths; in size", "refractive index: B3LYP, of the electrons alone, at long wavelengths"], "in_general": "Perturbation theory gives the electronic permittivity and, except in most magnets, the Born charges. Where it can't take the ground state's functional, another stands in. Harmonic vibrations give the ions' part. Against measurements, r²SCAN's electronic permittivity was typically 5% off (HSE06's 2%), at worst 31% high or 66% low, and the top frequency 3%. Across 120 crystals, r²SCAN's static permittivity was typically 4% off below 20, and 21% above. Our DFT code gives the electrons' response and force constants. A repeat uses VASP. Our own scripts take slopes where runs give only forces or Berry phases, impose symmetry and sum rules, find the modes, and apply Gonze and Lee's formulas.", "caveats": ["Our DFT code calculated the response to a field and the vibrations at Γ by perturbation theory in B3LYP, for the relaxed crystal. The force constants come from a coarser k-mesh than usual, and are corrected by the change that r²SCAN shows between the two. The field's k-mesh was a little too coarse. So the response is corrected by two thirds of the change that r²SCAN shows from that mesh to a converged one, since HSE06's electronic permittivity changed by about that share in our tests.", "Those differ slightly, which adds to the error of any difference between the runs, and can by itself fail a check."]}, "structure": {"cell": {"a": 7.258, "b": 12.055, "c": 15.061}, "sites": [["Na", "8d", 0.2494, 0, 0], ["Na", "8f", 0, 0.1694, 0.3486], ["W", "8e", 0.25, 0.4129, 0.25], ["W", "8f", 0, 0.2474, 0.5859], ["O", "8f", 0, 0.1237, 0.0321], ["O", "8f", 0, 0.1254, 0.7794], ["O", "8f", 0, 0.1417, 0.5037], ["O", "16g", 0.2041, 0.0037, 0.3371], ["O", "16g", 0.2018, 0.2325, 0.6549]], "relaxed_in": "B3LYP", "starting_structure": "a measured one from the Crystallography Open Database"}, "values": {"electronic_permittivity": 2.93, "static_permittivity": 8.9, "refractive_index": 1.711, "birefringence": 0.174, "lowest_optical_vibration_at_Γ_in_cm⁻¹": 35, "highest_vibration_at_Γ_without_the_longitudinal_shift_in_cm⁻¹": 986, "highest_vibration_at_Γ_with_the_longitudinal_shift_in_cm⁻¹": 986}, "notes_on_the_results": {"notes": ["Our DFT code calculated the response to a field and the vibrations at Γ by perturbation theory in B3LYP, for the relaxed crystal. The force constants come from a coarser k-mesh than usual, and are corrected by the change that r²SCAN shows between the two. The field's k-mesh was a little too coarse. So the response is corrected by two thirds of the change that r²SCAN shows from that mesh to a converged one, since HSE06's electronic permittivity changed by about that share in our tests. Uncorrected, its mean is 2.91.", "Electronic permittivity ε∞, with the ions held: 3.25 along a, 2.65 along b and 2.88 along c, with a mean of 2.93. Well below the gap and above the vibrations, the mean gives a refractive index of 1.711, and the birefringence is 0.174.", "Born charges in e, as means over directions, with their range over an element's sites: Na +1.25 to +1.28, W +3.70 to +5.66, O −2.58 to −1.44.", "Static permittivity, with the ions free and the cell held: 12.3 along a, 6.38 along b and 8.09 along c, with a mean of 8.93. Of the 6.01 that the ions add to the mean, 0.98 comes from the vibration at 148 cm⁻¹ (kinetic energy 62% Na, 20% W and 18% O), 0.90 from that at 259 cm⁻¹ (89% O and 11% W) and 0.71 from that at 580 cm⁻¹ (97% O). The lowest vibration that adds 0.1 or more is at 76 cm⁻¹ (70% W and 23% O), and adds 0.18. The polar vibrations' mean frequency, weighted by what each adds and taken over inverse squares, is 167 cm⁻¹.", "Optical vibrations at Γ, without the longitudinal shift, run from 35 to 986 cm⁻¹, and number 129. The lowest one's kinetic energy is 76% W and 20% O, and the highest one's 97% O. With the field that a long polar wave brings, the highest frequency in any direction is 986 cm⁻¹."]}, "run_times": {"this_calculation": ["Our DFT code, B3LYP DFPT Γ-point phonons with their ground state (44 atoms, 12 k-points): 76 min on 32 vCPUs (AMD EPYC).", "Our DFT code, r²SCAN DFPT Γ-point phonons with their ground state, 2 runs (44 atoms): 2.0 min (16 k-points) and 2.6 min (12 k-points) on 16 vCPUs (AMD EPYC).", "Our DFT code, B3LYP single point (44 atoms, 4 k-points): 32 s on 16 vCPUs (AMD EPYC).", "Our DFT code, B3LYP DFPT permittivity and Born charges with their ground state (44 atoms, 4 k-points): 11 min on 16 vCPUs (AMD EPYC).", "Our DFT code, r²SCAN DFPT permittivity and Born charges with their ground state (44 atoms, 4 k-points): 2.5 min on 16 vCPUs (AMD EPYC).", "Our DFT code, r²SCAN DFPT permittivity and Born charges with their ground state (44 atoms, 16 k-points, further k-points of its own for the field's response): 36 s on 16 vCPUs (AMD EPYC).", "Together these used 46 vCPU-hours."]}}